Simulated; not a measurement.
{"formula": "CaYNiO4", "space_group": "I4mm", "property": "Bader charges", "method": {"name": "r²SCAN+U (U = 2.4 eV on Ni), with Bader's analysis of the density", "program": "our DFT code", "known_error": "In our tests on over 100 crystals, our DFT code's and VASP's mean charges of an element differed by 0.01 e in the median, and by about 0.3 e at most, in perchlorates, where our DFT code's match a calculation with all the electrons."}, "notes": ["Sites are numbered by element in the order of the structure's list, and are given only where an element's atoms differ by 0.05 e or more.", "A Bader charge is not an oxidation state: in a salt it's usually smaller, and in an alloy it also counts how the atoms share the space.", "Our own script averages the atoms' charges, and gives any maximum of the density on a bond between two like atoms of a non-metal or metalloid to those atoms.", "Electrons between the atoms, as in an electride, count as an atom's unless the density has a maximum there.", "The remaining notes are on the crystal's structure and ground state.", "r²SCAN+U can choose the wrong magnetic order, or give one to a crystal that really has none."], "caution": "The crystal's structure or ground state is in some doubt; see the notes after the results.", "values": {"mean_charges_e": {"Ca": 1.59, "Y": 2.21, "Ni": 1.45, "O": -1.31}, "charges_of_unlike_sites_e": {"O1": -1.39, "O2": -1.36, "O3": -1.25}, "mean_basin_volumes_Å3": {"Ca": 11.5, "Y": 12.5, "Ni": 6.8, "O": 12.4}}, "structure": {"cell": {"a": 3.702, "c": 11.752}, "sites": [["Ca", "2a", 0, 0, 0], ["Y", "2a", 0, 0, 0.2805], ["Ni", "2a", 0, 0, 0.637], ["O", "2a", 0, 0, 0.4664], ["O", "2a", 0, 0, 0.8092], ["O", "4b", 0, 0.5, 0.1487]], "relaxed_in": "r²SCAN+U (U = 2.4 eV on Ni)", "starting_structure": "a guess, made by putting other elements into a known structure and scaling its cell"}, "ground_state": {"method": "r²SCAN+U", "program": "our DFT code", "energy_above_hull_meV_per_atom": 59, "magnetic_order": "ferromagnetic", "kind_of_order_is_decided_in_this_method": false}, "notes_on_the_results": {"notes": ["The remaining notes are on the crystal's structure and ground state.", "The magnetic order is undecided, since the lowest states are too close to rank with confidence.", "The Ni ions lie on a symmetry axis and, by a rough count from the net moment, may have their d level partly filled, and no run started from a Jahn–Teller distortion that alternates from ion to ion. So r²SCAN+U could have missed a gap that needs such a distortion, or an order of the orbitals or charges.", "The crystal comes out as a metal with its U, which suits insulators: a U favours moments, and an order of charges or orbitals that would open a gap can be missed."]}, "run_times": {"this_property": ["Our DFT code, r²SCAN+U single point with Bader charges (7 atoms, 1,200 k-points, spin-polarised): 80 s on 4 vCPUs (AMD EPYC)."]}}